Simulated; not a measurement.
{"formula": "AsI3", "space_group": "R-3", "property": "relaxed structure and ground state", "method": {"name": "r²SCAN-L", "program": "VASP 6.6.1", "in_general": "The crystal is relaxed with density functional theory in VASP, a plane-wave PAW code, using r²SCAN-L, a meta-GGA functional that takes the density's Laplacian in place of the orbitals' kinetic energy, with spin. DFT starts from a learned potential's guess (PET-MAD or PET-OMat) where that lies near the starting structure, and from the starting structure too where the guess goes far. A few collinear magnetic orders are tried wherever a moment survives, and the relaxation keeps the starting symmetry unless such an order lowers it. All this is at 0 K, for perfectly ordered crystals, without zero-point energy, spin–orbit coupling, a Hubbard U or long-range dispersion forces. VASP gives the energies, forces and stresses, and our own optimiser moves the atoms and the cell, with the stress corrected for the finite cutoff. With moments it converges badly in VASP at these settings. In our tests on 16 small magnets a tenth of its runs failed, and only four crystals had a result after four or more hours on 16 CPUs. Four elements that it doesn't take here converged in it to energies that seem too low by over 0.1 eV per atom, and a compound could do the same.", "caveats": ["Spin–orbit coupling, which is left out, may narrow this gap. In our tests on 207 iodides, pooled over methods from PBE and r²SCAN to hybrids and G₀W₀, it took 0.2 eV off the gap in the median, and up to 0.5.", "In our tests this functional took one or more elements, which it isn't run on, to energies that seem too low by over 0.1 eV per atom. A compound could do the same."]}, "structure": {"cell": {"a": 7.337, "c": 21.616}, "sites": [["As", "6c", 0, 0, 0.1907], ["I", "18f", 0.0054, 0.318, 0.7503]], "relaxed_in": "r²SCAN-L", "starting_structure": "a measured one from the Crystallography Open Database", "before_relaxation": {"space_group": "R-3", "cell": {"a": 7.208, "c": 21.436}, "sites": [["As", "6c", 0, 0, 0.1985], ["I", "18f", 0, 0.3182, 0.7489]]}}, "values": {"volume_Å3_per_atom": 41.99, "density_g_per_cm3": 4.5, "formation_energy_eV_per_atom": -0.207, "band_gap_eV": 2.3, "least_direct_gap_eV": 2.36, "magnetic_order": "none"}, "measured": ["Measured at an unlisted temperature: a = 7.208 Å and c = 21.436 Å (Trotter, Zeitschrift für Kristallographie 121, 81, 1965; COD 9008097). The relaxed volume is 4.5% larger. In the measured cell, the relaxed fractional coordinates put every atom within 0.17 Å of its measured place."], "notes_on_the_results": {"notes": ["Relaxed AsI₃: space group R-3, 8 atoms in the primitive cell, 41.99 Å³ per atom, 4.50 g/cm³", "Neighbours: As has 3 I at 2.64 Å [AsI₃ trigonal pyramid]. I has 1 As at 2.64 Å.", "The strongest bonds, judged by their lengths, form separate AsI₃ groups, and the shortest contact between those is As–I at 3.40 Å.", "Formation energy: −0.207 eV per atom, from grey As (space group R-3m) and solid I₂ (space group Cmce).", "Magnetism: no moments survive from a start with parallel spins.", "Band gap (r²SCAN-L): 2.30 eV, indirect, from a point near k = (0.17, −0.12, 1.06) to Γ. The least direct gap is 2.36 eV, at a point near k = (0, 0, 0.83). Spin–orbit coupling, which is left out, may narrow this gap. In our tests on 207 iodides, pooled over methods from PBE and r²SCAN to hybrids and G₀W₀, it took 0.2 eV off the gap in the median, and up to 0.5. Here k is in the reciprocal axes of the conventional cell."]}, "run_times": {"this_calculation": ["VASP, r²SCAN-L single point (8 atoms, 16 k-points, spin-polarised, light settings): 80 s on 4 vCPUs (AMD EPYC).", "The learned potential PET-OMat, finite-difference Hessian to precondition DFT's relaxation, 2 runs (8 atoms): 11 to 12 s each on 4 vCPUs (AMD EPYC).", "VASP, r²SCAN-L relaxation, 2 runs (8 atoms): 5.0 min (4×4×4 k-mesh, 3 steps) and 7.5 min (16 k-points, 8 steps) on 16 vCPUs (AMD EPYC).", "VASP, r²SCAN-L single point with band energies (8 atoms, 3×3×3 k-mesh, bands at 98 k-points): 3.6 min on 16 vCPUs (AMD EPYC).", "Together these used 4.4 vCPU-hours."]}}